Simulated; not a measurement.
{"material": "amorphous SiO₂/largely crystalline HfO₂ with an oxide layer of 75% U and 25% B", "family": "dipole layers between amorphous silica and largely crystalline hafnia", "design": {"dopant": "U", "codopant": "B", "share": 25}, "added_cations_1e14_per_cm2": {"B": 1.81, "U": 5.44}, "method": "Learned potentials made this structure. NEP89 quenched the two films, and PET-MAD relaxed them, and then, with every mass set to 25 u, melted the middle of the stack at 5000 K, held it at 3200 K for 4.5 ps, cooled it to 1400 K in 9 ps and then to 100 K, and relaxed it. r²SCAN at 500 eV (PAW, Γ point, dipole correction) then relaxed it for up to 12 steps, towards 0.12 eV/Å. Atoms tagged 0 stayed where the potentials put them, and those tagged 2 moved as one body. The undoped stacks' and crystalline oxides' values were calculated beforehand in the DFT code, with the same PAW files. A threshold shift is the vacuum step of a blank, which is the same stack with a layer of HfO₂, less this stack's.", "check_against_measurements": "This method missed its check: for six elements, differences between mean shifts were 0.32 V off, where 0.25 was allowed and predicting no change gives 0.44. That supports a large change's direction, and not its size. The other quantities are unchecked. No measured shift was compared for B. No measured shift was compared for U.", "limits": "There is no silicon channel, gate metal or fixed charge, and the layer was put at the interface by hand. The potentials have no explicit long-range electrostatics. PET-MAD's energies favour large dipoles more than r²SCAN's do, so it probably exaggerates differences between layers. The slab's free faces can set its gap. The melt's height is fixed by an assumed volume for each oxide, which the added thickness mostly repeats.", "note": "This is one small glass. Its step scatters from glass to glass by 0.6 to 1.2 V, depending on the layer, so only the mean of many is a prediction. A state's shares are as the DFT code divides it among the atoms, and another division would give other shares.", "zero_of_the_shifts": "The blank only adds HfO₂ to HfO₂, which should shift nothing, yet its vacuum step lies 0.26 ± 0.05 V from that of the stack with no layer, for an unknown cause. So the zero of these shifts is unsure by about that much, and those from the blank were mostly more negative than the measured ones.", "threshold_shift_of_all_cells_V": {"mean": -0.336, "standard_error": 0.064, "cells": 117, "mean_from_the_stack_with_no_layer": -0.076}, "r2SCAN": {"vacuum_step_hafnia_less_silica_eV": -2.134, "slab_gap_eV": 1.808, "highest_filled_state_shares": {"Si": 0.01, "O": 0.74, "Hf": 0.01, "B": 0.0, "U": 0.24}, "lowest_empty_state_shares": {"Si": 0.0, "O": 0.12, "Hf": 0.01, "B": 0.0, "U": 0.87}, "threshold_shift_V": -0.268, "largest_force_left_eV_per_angstrom": 0.094, "dopants": {"B": {"effective_coordination_number": 2.96, "oxygen_bond_angstrom": 1.37, "share_of_its_oxygens_on_Si": 0.2, "share_of_its_oxygens_on_Hf": 0.4}, "U": {"effective_coordination_number": 4.51, "oxygen_bond_angstrom": 2.004, "share_of_its_oxygens_on_Si": 0.3, "share_of_its_oxygens_on_Hf": 0.44}}, "Si_O_Si_bridges": 43, "oxygens_on_one_Si": 11, "O_O_bonds": 0}, "structure_from_the_learned_potentials": {"cell_angstrom": [10.5, 10.5, 30.0], "elements": "Si O O O O O Si Si Si O O Si O O O O Si O Si O O Si Si O O O Si O O Si O O Si Si O Si O Si O O Si Si Si O O O O O Si O O O O O O O O O Si O O O Si O Si O Si O O O Si O Hf Hf Hf O O O O O O O O O O O O Hf Hf Hf O O Hf Hf Hf O Hf Hf O Hf Hf O O O O O Hf O O O Hf Hf O Hf O O O Hf O Hf O O O O O O O O Hf O O O O O O Hf Hf Hf O Hf O O O O O O O O O B O O U O O U U O O O O O O U O O O O U O U B O", "tags": "11100010111010010101100000010100011110001100100101010010101101101001010122221122211221111112112221212121112211112111221221111222221221212221112211111111111111111111111111111", "positions_angstrom": [[7.753, 5.406, 10.912], [9.076, 5.43, 9.893], [4.333, 0.246, 10.334], [1.648, 9.165, 5.645], [3.771, 7.743, 5.267], [7.476, 1.032, 5.908], [0.888, 0.224, 13.055], [8.667, 5.42, 8.322], [4.847, 5.503, 14.461], [10.396, 0.179, 10.172], [2.49, 8.033, 12.45], [5.131, 8.196, 6.054], [0.992, 8.264, 10.291], [7.151, 5.95, 8.202], [3.136, 3.356, 7.211], [7.236, 8.555, 12.754], [9.757, 3.975, 6.299], [8.39, 5.333, 12.349], [4.71, 3.02, 7.183], [6.56, 1.504, 10.274], [1.786, 4.264, 9.396], [0.182, 9.459, 6.261], [2.316, 7.725, 5.964], [6.136, 0.165, 7.931], [9.752, 8.157, 5.924], [8.655, 4.036, 7.488], [6.038, 0.501, 6.371], [2.165, 0.384, 12.049], [9.465, 2.635, 5.494], [2.283, 7.554, 10.943], [4.958, 1.707, 6.245], [1.26, 6.576, 5.544], [10.224, 6.617, 6.109], [3.81, 0.29, 11.918], [10.258, 4.87, 17.898], [5.868, 2.978, 10.145], [8.905, 8.501, 10.688], [5.891, 5.716, 7.213], [1.317, 1.88, 8.512], [0.708, 3.971, 7.016], [5.853, 0.179, 9.604], [3.994, 3.166, 12.558], [0.189, 0.71, 8.671], [9.818, 6.382, 7.68], [4.754, 3.495, 11.17], [0.458, 9.828, 7.837], [9.933, 0.17, 5.546], [6.991, 4.124, 10.282], [9.016, 1.282, 6.262], [2.423, 3.412, 12.338], [6.062, 6.858, 6.039], [0.104, 9.359, 12.501], [9.345, 1.273, 7.882], [4.539, 5.926, 8.104], [3.546, 7.646, 9.938], [2.402, 7.455, 7.574], [6.912, 6.793, 10.798], [9.585, 5.311, 5.371], [10.321, 9.211, 10.882], [9.99, 1.007, 17.095], [4.741, 8.423, 7.625], [4.382, 6.62, 13.356], [3.834, 8.166, 13.547], [5.104, 2.772, 8.727], [7.351, 8.321, 11.149], [5.697, 9.625, 5.548], [1.774, 3.389, 8.081], [1.96, 5.983, 11.196], [5.662, 4.224, 6.613], [4.622, 4.046, 13.768], [3.788, 7.325, 8.381], [6.513, 9.336, 10.209], [4.427, 4.445, 24.293], [7.927, 9.698, 24.311], [6.176, 1.781, 23.196], [7.927, 0.666, 22.918], [0.872, 7.086, 19.023], [8.242, 2.57, 18.715], [6.178, 8.403, 24.68], [4.428, 3.192, 22.708], [7.93, 8.447, 22.726], [5.099, 1.565, 18.556], [3.499, 9.715, 19.637], [6.174, 5.593, 24.725], [6.173, 0.347, 24.732], [0.908, 9.954, 18.883], [1.238, 10.48, 14.611], [9.104, 4.871, 14.144], [3.268, 1.073, 19.041], [4.509, 4.969, 20.88], [9.736, 9.805, 20.803], [4.427, 0.665, 22.911], [9.666, 6.097, 19.327], [0.859, 8.454, 20.496], [4.426, 9.7, 24.308], [0.926, 0.666, 22.912], [0.926, 4.447, 24.298], [7.872, 3.209, 20.603], [4.429, 8.445, 22.724], [1.048, 10.345, 16.626], [7.925, 4.445, 24.296], [7.014, 7.093, 16.533], [2.677, 0.349, 24.729], [5.758, 6.72, 21.104], [5.986, 9.359, 20.798], [2.698, 7.544, 21.092], [2.678, 7.035, 23.205], [9.673, 3.153, 24.671], [6.149, 4.091, 20.352], [7.689, 2.198, 16.285], [1.0, 3.356, 20.606], [9.959, 0.759, 19.27], [9.68, 8.406, 24.681], [7.72, 10.153, 21.032], [9.639, 1.894, 21.068], [1.273, 6.003, 15.729], [7.927, 5.921, 22.913], [9.676, 1.784, 23.2], [8.23, 5.002, 16.105], [9.678, 7.036, 23.206], [2.678, 5.594, 24.726], [7.958, 6.837, 18.711], [5.927, 8.026, 18.418], [2.56, 4.517, 20.749], [9.588, 4.452, 20.534], [2.678, 3.154, 24.664], [0.922, 3.193, 22.714], [9.678, 0.349, 24.733], [2.677, 1.782, 23.194], [7.926, 3.194, 22.711], [7.983, 3.212, 13.618], [9.676, 5.594, 24.726], [0.928, 5.918, 22.912], [4.323, 1.579, 12.759], [0.927, 8.444, 22.724], [9.563, 3.199, 17.211], [0.927, 9.7, 24.307], [6.177, 7.036, 23.204], [6.176, 3.151, 24.665], [6.844, 1.125, 17.782], [6.772, 1.511, 21.062], [6.489, 5.705, 14.707], [4.428, 5.918, 22.907], [2.677, 8.406, 24.678], [4.384, 9.478, 12.674], [4.14, 6.082, 19.27], [9.875, 7.185, 21.089], [9.384, 7.004, 14.495], [5.14, 8.545, 14.737], [6.976, 7.322, 17.931], [3.036, 7.787, 17.536], [2.393, 1.809, 20.8], [8.618, 1.587, 14.436], [0.509, 2.489, 18.843], [8.782, 9.864, 14.967], [6.971, 9.129, 14.778], [0.825, 4.413, 11.313], [4.138, 5.632, 15.892], [10.188, 1.318, 13.042], [0.394, 5.242, 13.267], [9.971, 3.175, 15.222], [6.948, 0.638, 13.931], [2.621, 0.818, 17.246], [4.604, 8.091, 20.056], [0.448, 8.474, 16.324], [2.524, 4.254, 17.767], [6.584, 10.102, 16.54], [10.251, 3.009, 11.066], [2.668, 6.021, 17.482], [2.686, 8.145, 14.788], [0.774, 7.51, 14.567], [7.231, 5.88, 15.864], [8.009, 0.013, 19.042]]}, "structure_after_r2SCAN": {"cell_angstrom": [10.5, 10.5, 30.0], "elements": "Si O O O O O Si Si Si O O Si O O O O Si O Si O O Si Si O O O Si O O Si O O Si Si O Si O Si O O Si Si Si O O O O O Si O O O O O O O O O Si O O O Si O Si O Si O O O Si O Hf Hf Hf O O O O O O O O O O O O Hf Hf Hf O O Hf Hf Hf O Hf Hf O Hf Hf O O O O O Hf O O O Hf Hf O Hf O O O Hf O Hf O O O O O O O O Hf O O O O O O Hf Hf Hf O Hf O O O O O O O O O B O O U O O U U O O O O O O U O O O O U O U B O", "tags": "11100010111010010101100000010100011110001100100101010010101101101001010122221122211221111112112221212121112211112111221221111222221221212221112211111111111111111111111111111", "positions_angstrom": [[7.794, 5.382, 10.902], [9.104, 5.411, 9.882], [4.399, 0.233, 10.315], [1.648, 9.165, 5.645], [3.771, 7.743, 5.267], [7.476, 1.032, 5.908], [0.994, 0.167, 12.975], [8.667, 5.42, 8.322], [5.031, 5.5, 14.367], [10.402, 0.168, 10.17], [2.566, 7.995, 12.468], [5.131, 8.196, 6.054], [1.063, 8.255, 10.281], [7.151, 5.95, 8.202], [3.136, 3.356, 7.211], [7.324, 8.55, 12.706], [9.757, 3.975, 6.299], [8.492, 5.307, 12.313], [4.71, 3.02, 7.183], [6.606, 1.501, 10.261], [1.777, 4.249, 9.416], [0.182, 9.459, 6.261], [2.316, 7.725, 5.964], [6.136, 0.165, 7.931], [9.752, 8.157, 5.924], [8.655, 4.036, 7.488], [6.038, 0.501, 6.371], [2.23, 0.32, 11.929], [9.465, 2.635, 5.494], [2.351, 7.561, 10.948], [4.958, 1.707, 6.245], [1.26, 6.576, 5.544], [10.224, 6.617, 6.109], [3.872, 0.27, 11.884], [10.488, 4.819, 17.774], [5.893, 2.964, 10.126], [8.97, 8.437, 10.639], [5.891, 5.716, 7.213], [1.317, 1.88, 8.512], [0.708, 3.971, 7.016], [5.905, 0.172, 9.586], [4.028, 3.155, 12.542], [0.189, 0.71, 8.671], [9.818, 6.382, 7.68], [4.76, 3.458, 11.142], [0.458, 9.828, 7.837], [9.933, 0.17, 5.546], [7.012, 4.108, 10.297], [9.016, 1.282, 6.262], [2.451, 3.45, 12.348], [6.062, 6.858, 6.039], [0.15, 9.329, 12.457], [9.345, 1.273, 7.882], [4.539, 5.926, 8.104], [3.604, 7.659, 9.944], [2.402, 7.455, 7.574], [6.953, 6.769, 10.8], [9.585, 5.311, 5.371], [10.367, 9.184, 10.843], [10.34, 0.996, 16.959], [4.741, 8.423, 7.625], [4.557, 6.636, 13.296], [3.941, 8.155, 13.542], [5.104, 2.772, 8.727], [7.414, 8.297, 11.097], [5.697, 9.625, 5.548], [1.774, 3.389, 8.081], [2.029, 5.988, 11.17], [5.662, 4.224, 6.613], [4.714, 4.047, 13.714], [3.788, 7.325, 8.381], [6.588, 9.332, 10.184], [4.748, 4.428, 24.143], [8.248, 9.68, 24.162], [6.498, 1.763, 23.047], [8.248, 0.648, 22.769], [1.15, 7.063, 18.872], [8.574, 2.492, 18.589], [6.5, 8.386, 24.531], [4.749, 3.174, 22.559], [8.252, 8.429, 22.576], [5.331, 1.538, 18.463], [3.797, 9.767, 19.614], [6.496, 5.575, 24.576], [6.495, 0.329, 24.583], [1.241, 9.939, 18.748], [1.434, 10.422, 14.501], [9.129, 4.882, 14.138], [3.479, 1.07, 18.887], [4.848, 4.942, 20.748], [10.064, 9.792, 20.667], [4.748, 0.647, 22.761], [9.945, 6.082, 19.184], [1.164, 8.437, 20.35], [4.748, 9.682, 24.158], [1.248, 0.648, 22.762], [1.248, 4.429, 24.149], [8.212, 3.187, 20.464], [4.75, 8.427, 22.575], [1.351, 10.273, 16.504], [8.247, 4.427, 24.147], [7.089, 7.031, 16.476], [2.998, 0.332, 24.579], [6.053, 6.711, 20.96], [6.29, 9.339, 20.721], [3.013, 7.503, 20.922], [3.0, 7.017, 23.056], [9.995, 3.136, 24.522], [6.488, 4.065, 20.22], [7.915, 2.111, 16.204], [1.326, 3.364, 20.469], [10.271, 0.743, 19.135], [10.001, 8.388, 24.532], [8.04, 10.118, 20.893], [9.968, 1.876, 20.92], [1.491, 5.977, 15.71], [8.249, 5.903, 22.763], [9.997, 1.766, 23.051], [8.3, 4.926, 16.121], [10.0, 7.019, 23.057], [3.0, 5.576, 24.576], [8.262, 6.874, 18.559], [6.252, 8.119, 18.363], [2.89, 4.52, 20.612], [9.905, 4.445, 20.402], [2.999, 3.136, 24.514], [1.244, 3.175, 22.565], [9.999, 0.331, 24.583], [2.998, 1.765, 23.045], [8.248, 3.176, 22.562], [8.054, 3.15, 13.548], [9.998, 5.576, 24.577], [1.25, 5.9, 22.763], [4.315, 1.566, 12.758], [1.248, 8.426, 22.575], [9.861, 3.14, 17.08], [1.248, 9.682, 24.158], [6.499, 7.018, 23.055], [6.497, 3.134, 24.516], [7.082, 1.076, 17.719], [7.115, 1.481, 20.901], [6.688, 5.653, 14.608], [4.75, 5.901, 22.758], [2.998, 8.388, 24.529], [4.444, 9.467, 12.652], [4.522, 6.041, 19.113], [10.186, 7.175, 20.938], [9.432, 6.96, 14.609], [5.283, 8.559, 14.701], [7.229, 7.333, 17.84], [3.408, 7.842, 17.586], [2.693, 1.808, 20.696], [8.735, 1.542, 14.314], [0.888, 2.441, 18.72], [8.973, 9.992, 14.841], [7.122, 9.113, 14.71], [0.869, 4.449, 11.326], [4.393, 5.672, 15.826], [10.351, 1.314, 12.987], [0.456, 5.389, 13.315], [10.09, 3.228, 15.076], [6.996, 0.539, 13.882], [2.941, 0.741, 17.062], [4.886, 8.105, 19.932], [0.571, 8.433, 16.225], [2.823, 4.291, 17.693], [6.78, 10.043, 16.48], [10.266, 3.073, 11.119], [2.986, 6.066, 17.441], [2.833, 8.092, 14.799], [0.88, 7.393, 14.538], [7.343, 5.826, 15.835], [8.318, -0.031, 18.904]]}, "run_times": ["melt and quench of 2 cells with the learned potential PET-MAD, 64 runs (173 atoms): 2,401 to 6,276 s each on 4 vCPUs (AMD EPYC, Intel Xeon).", "r²SCAN relaxation, 126 runs (173 atoms): 574 to 7,458 s each on 16 vCPUs (AMD EPYC, Intel Xeon).", "HSE06 single point, 4 runs (173 atoms): 693 to 2,666 s each on 16 vCPUs (AMD EPYC, Intel Xeon)."]}